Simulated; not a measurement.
{"material": "amorphous CaTiO₃ on GaN", "family": "amorphous insulators on GaN and silicon carbide", "design": {"channel": "GaN", "host": "Ca", "guest": "Ti", "share": 0.5, "nitrogen": 0}, "what": "one periodic stack of amorphous CaTiO₃ and GaN(0001), with two interfaces", "formula": "Ca22Ga120Ti22H18N120O75", "method": "Quenched from the melt with the learned potential PET-MAD, and partly relaxed in r²SCAN with the channel's inner planes held. The barriers use this stack's line-up, HSE06 edges for the channel, and dielectric-dependent PBE0 edges for the vibrating glass. The channel is two mirrored halves, whose backs are capped with hydrogen and face each other across a gap.", "check_against_measurements": {"summary": "Barriers for holes were compared with 18 photoemission values from three groups, mostly of simple oxides on GaN. A change of insulator within one group's values was 0.63 eV off, against 1.03 eV for predicting no change, but among the metal oxides alone it was hardly better than predicting no change. Barriers for electrons failed the same check (1.6 eV off, no better than no change), and oxynitrides, the interface's own dipole and the other properties are unchecked.", "properties": {"barrier for holes": {"bar": "missed, with an error in a change of 0.63 eV, where 0.5 was allowed and predicting no change gives 1.03", "least_change_taken_as_resolved": "0.65 eV"}}, "failed": {"barrier for electrons": "an error in a change of 1.63 eV, against a bar of 0.50 and 1.60 for predicting no change"}}, "known_limit": "Against 12 measured cases on GaN and SiC, ten of this method's conduction edges were within about 0.8 eV, as often high as low. MgO's was about 3 eV too low, and that of an oxide of Al and Ti 1.5 eV too high. So a change in the barrier for electrons between insulators was no better than predicting none.", "caveats": ["By our own rule, a cell is partly crystallised if its cations' strongest Bragg peak is over half a perfect crystal's. Glassy ones have 0.15 to 0.4 of it, and some lie between.", "The hybrid's gaps of these glasses can miss those of real films by about 2 eV either way. Silica's is 9.9 eV against a measured 8.9 (Afanas'ev and Stesmans, 2000), and MgO's barriers on GaN are 2.3 eV for holes and 0.1 for electrons, against a measured 1.2 and 2.8 (Supardan and colleagues, 2019)."], "against_photoemission": "This very pair wasn't compared. In the check's TiO₂ on GaN, the insulator's conduction edge over the channel's valence edge is 0.53 eV above one group's measured value, and the barrier for holes is 0.34 eV above one group's measured value. This design may miss by another amount.", "quench_ps": 13.8, "partly_crystallised": false, "strongest_bragg_peak_of_the_cations": 0.236, "barriers_ev": {"electrons": 1.659, "holes": 0.921}, "r2scan_gap_at_one_k_point_ev": 2.332, "largest_force_left_ev_angstrom": 0.313, "structure_from_learned_potential": {"lattice_angstrom": [[9.567, 5.524, 0.0], [-9.567, 5.524, 0.0], [0.0, 0.0, 47.541]], "sites_fractional": [["Ga", 0.0013, 0.498, 0.5908], ["Ga", 0.172, 0.834, 0.5885], ["Ga", 0.9966, 0.9977, 0.5893], ["Ga", 0.1631, 0.3312, 0.5915], ["Ga", 0.3302, 0.6634, 0.5887], ["Ga", 0.3307, 0.1658, 0.5923], ["Ga", 0.4976, 0.4985, 0.5899], ["Ga", 0.6631, 0.8293, 0.5882], ["Ga", 0.4971, 0.9985, 0.5894], ["Ga", 0.6643, 0.3314, 0.5925], ["Ga", 0.8288, 0.6666, 0.5902], ["Ga", 0.8273, 0.16, 0.5886], ["N", 0.1645, 0.6632, 0.5756], ["N", 0.3341, 0.003, 0.5761], ["N", 0.1637, 0.1658, 0.5775], ["N", 0.3293, 0.4956, 0.5766], ["N", 0.4968, 0.8312, 0.576], ["N", 0.4985, 0.332, 0.5776], ["N", 0.6641, 0.664, 0.5756], ["N", 0.8302, 0.9954, 0.5755], ["N", 0.6629, 0.1662, 0.5764], ["N", 0.8328, 0.4996, 0.5782], ["N", 0.0008, 0.8314, 0.5772], ["N", 0.996, 0.3288, 0.5771], ["Ga", 0.1661, 0.6658, 0.5351], ["Ga", 0.3338, 0.0012, 0.5355], ["Ga", 0.1669, 0.1671, 0.5362], ["Ga", 0.3327, 0.499, 0.5356], ["Ga", 0.4995, 0.8333, 0.5352], ["Ga", 0.5, 0.3327, 0.5364], ["Ga", 0.6664, 0.666, 0.5351], ["Ga", 0.8332, 0.9996, 0.5349], ["Ga", 0.6659, 0.1672, 0.5356], ["Ga", 0.8331, 0.4995, 0.5365], ["Ga", 1.0, 0.8329, 0.5357], ["Ga", 0.0001, 0.333, 0.5359], ["N", 0.0, 0.5, 0.5221], ["N", 0.1667, 0.8333, 0.5221], ["N", 0.0, 0.0, 0.5221], ["N", 0.1667, 0.3333, 0.5221], ["N", 0.3333, 0.6667, 0.5221], ["N", 0.3333, 0.1667, 0.5221], ["N", 0.5, 0.5, 0.5221], ["N", 0.6667, 0.8333, 0.5221], ["N", 0.5, 0.0, 0.5221], ["N", 0.6667, 0.3333, 0.5221], ["N", 0.8333, 0.6667, 0.5221], ["N", 0.8333, 0.1667, 0.5221], ["Ga", 0.0, 0.5, 0.4809], ["Ga", 0.1667, 0.8333, 0.4809], ["Ga", 0.0, 0.0, 0.4809], ["Ga", 0.1667, 0.3333, 0.4809], ["Ga", 0.3333, 0.6667, 0.4809], ["Ga", 0.3333, 0.1667, 0.4809], ["Ga", 0.5, 0.5, 0.4809], ["Ga", 0.6667, 0.8333, 0.4809], ["Ga", 0.5, 0.0, 0.4809], ["Ga", 0.6667, 0.3333, 0.4809], ["Ga", 0.8333, 0.6667, 0.4809], ["Ga", 0.8333, 0.1667, 0.4809], ["N", 0.1667, 0.6667, 0.4675], ["N", 0.3333, 1.0, 0.4675], ["N", 0.1667, 0.1667, 0.4675], ["N", 0.3333, 0.5, 0.4675], ["N", 0.5, 0.8333, 0.4675], ["N", 0.5, 0.3333, 0.4675], ["N", 0.6667, 0.6667, 0.4675], ["N", 0.8333, 1.0, 0.4675], ["N", 0.6667, 0.1667, 0.4675], ["N", 0.8333, 0.5, 0.4675], ["N", 0.0, 0.8333, 0.4675], ["N", 1.0, 0.3333, 0.4675], ["Ga", 0.1667, 0.6667, 0.4263], ["Ga", 0.3333, 1.0, 0.4263], ["Ga", 0.1667, 0.1667, 0.4263], ["Ga", 0.3333, 0.5, 0.4263], ["Ga", 0.5, 0.8333, 0.4263], ["Ga", 0.5, 0.3333, 0.4263], ["Ga", 0.6667, 0.6667, 0.4263], ["Ga", 0.8333, 1.0, 0.4263], ["Ga", 0.6667, 0.1667, 0.4263], ["Ga", 0.8333, 0.5, 0.4263], ["Ga", 0.0, 0.8333, 0.4263], ["Ga", 1.0, 0.3333, 0.4263], ["N", 0.0, 0.5, 0.4128], ["N", 0.1667, 0.8333, 0.4128], ["N", 0.0, 0.0, 0.4128], ["N", 0.1667, 0.3333, 0.4128], ["N", 0.3333, 0.6667, 0.4128], ["N", 0.3333, 0.1667, 0.4128], ["N", 0.5, 0.5, 0.4128], ["N", 0.6667, 0.8333, 0.4128], ["N", 0.5, 0.0, 0.4128], ["N", 0.6667, 0.3333, 0.4128], ["N", 0.8333, 0.6667, 0.4128], ["N", 0.8333, 0.1667, 0.4128], ["Ga", 0.0, 0.5, 0.3717], ["Ga", 0.1667, 0.8333, 0.3717], ["Ga", 0.0, 0.0, 0.3717], ["Ga", 0.1667, 0.3333, 0.3717], ["Ga", 0.3333, 0.6667, 0.3717], ["Ga", 0.3333, 0.1667, 0.3717], ["Ga", 0.5, 0.5, 0.3717], ["Ga", 0.6667, 0.8333, 0.3717], ["Ga", 0.5, 0.0, 0.3717], ["Ga", 0.6667, 0.3333, 0.3717], ["Ga", 0.8333, 0.6667, 0.3717], ["Ga", 0.8333, 0.1667, 0.3717], ["N", 0.1667, 0.6667, 0.3582], ["N", 0.3333, 1.0, 0.3582], ["N", 0.1667, 0.1667, 0.3582], ["N", 0.3333, 0.5, 0.3582], ["N", 0.5, 0.8333, 0.3582], ["N", 0.5, 0.3333, 0.3582], ["N", 0.6667, 0.6667, 0.3582], ["N", 0.8333, 1.0, 0.3582], ["N", 0.6667, 0.1667, 0.3582], ["N", 0.8333, 0.5, 0.3582], ["N", 0.0, 0.8333, 0.3582], ["N", 1.0, 0.3333, 0.3582], ["H", 0.3333, 1.0, 0.3367], ["H", 0.1667, 0.1667, 0.3367], ["H", 0.3333, 0.5, 0.3367], ["H", 0.5, 0.8333, 0.3367], ["H", 0.6667, 0.6667, 0.3367], ["H", 0.6667, 0.1667, 0.3367], ["H", 0.8333, 0.5, 0.3367], ["H", 0.0, 0.8333, 0.3367], ["H", 1.0, 0.3333, 0.3367], ["Ga", 0.9986, 0.4974, 0.9998], ["Ga", 0.1659, 0.83, 0.0064], ["Ga", 0.0035, 0.003, 0.9991], ["Ga", 0.1667, 0.3312, 0.9992], ["Ga", 0.34, 0.6661, 0.9988], ["Ga", 0.3315, 0.167, 0.9974], ["Ga", 0.5028, 0.5017, 0.0024], ["Ga", 0.6697, 0.8337, 0.9994], ["Ga", 0.5026, 0.0002, 0.0065], ["Ga", 0.6669, 0.3373, 0.9987], ["Ga", 0.8337, 0.6687, 0.9998], ["Ga", 0.8372, 0.164, 0.9976], ["N", 0.1703, 0.6647, 0.0127], ["N", 0.3337, 0.9993, 0.0132], ["N", 0.1695, 0.1673, 0.0137], ["N", 0.3324, 0.4984, 0.0138], ["N", 0.5021, 0.8338, 0.0139], ["N", 0.4989, 0.3301, 0.0133], ["N", 0.6706, 0.6694, 0.0146], ["N", 0.8344, 0.9989, 0.0135], ["N", 0.6697, 0.1693, 0.0118], ["N", 0.8342, 0.5012, 0.0136], ["N", 0.0018, 0.8339, 0.0139], ["N", 0.9991, 0.3325, 0.0132], ["Ga", 0.1671, 0.6644, 0.055], ["Ga", 0.3334, 0.0019, 0.0557], ["Ga", 0.1671, 0.1671, 0.0542], ["Ga", 0.3325, 0.4988, 0.0546], ["Ga", 0.5006, 0.8315, 0.0553], ["Ga", 0.4999, 0.3326, 0.0542], ["Ga", 0.6676, 0.6673, 0.055], ["Ga", 0.8335, 1.0, 0.0541], ["Ga", 0.67, 0.1696, 0.0546], ["Ga", 0.8334, 0.5005, 0.0544], ["Ga", 0.9982, 0.8336, 0.0552], ["Ga", 0.0001, 0.3327, 0.0541], ["N", 0.0, 0.5, 0.0681], ["N", 0.1667, 0.8333, 0.0681], ["N", 0.0, 0.0, 0.0681], ["N", 0.1667, 0.3333, 0.0681], ["N", 0.3333, 0.6667, 0.0681], ["N", 0.3333, 0.1667, 0.0681], ["N", 0.5, 0.5, 0.0681], ["N", 0.6667, 0.8333, 0.0681], ["N", 0.5, 0.0, 0.0681], ["N", 0.6667, 0.3333, 0.0681], ["N", 0.8333, 0.6667, 0.0681], ["N", 0.8333, 0.1667, 0.0681], ["Ga", 0.0, 0.5, 0.1093], ["Ga", 0.1667, 0.8333, 0.1093], ["Ga", 0.0, 0.0, 0.1093], ["Ga", 0.1667, 0.3333, 0.1093], ["Ga", 0.3333, 0.6667, 0.1093], ["Ga", 0.3333, 0.1667, 0.1093], ["Ga", 0.5, 0.5, 0.1093], ["Ga", 0.6667, 0.8333, 0.1093], ["Ga", 0.5, 0.0, 0.1093], ["Ga", 0.6667, 0.3333, 0.1093], ["Ga", 0.8333, 0.6667, 0.1093], ["Ga", 0.8333, 0.1667, 0.1093], ["N", 0.1667, 0.6667, 0.1227], ["N", 0.3333, 1.0, 0.1227], ["N", 0.1667, 0.1667, 0.1227], ["N", 0.3333, 0.5, 0.1227], ["N", 0.5, 0.8333, 0.1227], ["N", 0.5, 0.3333, 0.1227], ["N", 0.6667, 0.6667, 0.1227], ["N", 0.8333, 1.0, 0.1227], ["N", 0.6667, 0.1667, 0.1227], ["N", 0.8333, 0.5, 0.1227], ["N", 0.0, 0.8333, 0.1227], ["N", 1.0, 0.3333, 0.1227], ["Ga", 0.1667, 0.6667, 0.1639], ["Ga", 0.3333, 1.0, 0.1639], ["Ga", 0.1667, 0.1667, 0.1639], ["Ga", 0.3333, 0.5, 0.1639], ["Ga", 0.5, 0.8333, 0.1639], ["Ga", 0.5, 0.3333, 0.1639], ["Ga", 0.6667, 0.6667, 0.1639], ["Ga", 0.8333, 1.0, 0.1639], ["Ga", 0.6667, 0.1667, 0.1639], ["Ga", 0.8333, 0.5, 0.1639], ["Ga", 0.0, 0.8333, 0.1639], ["Ga", 1.0, 0.3333, 0.1639], ["N", 0.0, 0.5, 0.1774], ["N", 0.1667, 0.8333, 0.1774], ["N", 0.0, 0.0, 0.1774], ["N", 0.1667, 0.3333, 0.1774], ["N", 0.3333, 0.6667, 0.1774], ["N", 0.3333, 0.1667, 0.1774], ["N", 0.5, 0.5, 0.1774], ["N", 0.6667, 0.8333, 0.1774], ["N", 0.5, 0.0, 0.1774], ["N", 0.6667, 0.3333, 0.1774], ["N", 0.8333, 0.6667, 0.1774], ["N", 0.8333, 0.1667, 0.1774], ["Ga", 0.0, 0.5, 0.2185], ["Ga", 0.1667, 0.8333, 0.2185], ["Ga", 0.0, 0.0, 0.2185], ["Ga", 0.1667, 0.3333, 0.2185], ["Ga", 0.3333, 0.6667, 0.2185], ["Ga", 0.3333, 0.1667, 0.2185], ["Ga", 0.5, 0.5, 0.2185], ["Ga", 0.6667, 0.8333, 0.2185], ["Ga", 0.5, 0.0, 0.2185], ["Ga", 0.6667, 0.3333, 0.2185], ["Ga", 0.8333, 0.6667, 0.2185], ["Ga", 0.8333, 0.1667, 0.2185], ["N", 0.1667, 0.6667, 0.232], ["N", 0.3333, 1.0, 0.232], ["N", 0.1667, 0.1667, 0.232], ["N", 0.3333, 0.5, 0.232], ["N", 0.5, 0.8333, 0.232], ["N", 0.5, 0.3333, 0.232], ["N", 0.6667, 0.6667, 0.232], ["N", 0.8333, 1.0, 0.232], ["N", 0.6667, 0.1667, 0.232], ["N", 0.8333, 0.5, 0.232], ["N", 0.0, 0.8333, 0.232], ["N", 1.0, 0.3333, 0.232], ["H", 0.3333, 1.0, 0.2534], ["H", 0.1667, 0.1667, 0.2534], ["H", 0.3333, 0.5, 0.2534], ["H", 0.5, 0.8333, 0.2534], ["H", 0.6667, 0.6667, 0.2534], ["H", 0.6667, 0.1667, 0.2534], ["H", 0.8333, 0.5, 0.2534], ["H", 0.0, 0.8333, 0.2534], ["H", 1.0, 0.3333, 0.2534], ["O", 0.023, 0.4984, 0.6295], ["O", 0.4898, 0.8187, 0.668], ["O", 0.6284, 0.6155, 0.7435], ["O", 0.3153, 0.9497, 0.7382], ["O", 0.867, 0.511, 0.6811], ["O", 0.6458, 0.1135, 0.7344], ["O", 0.1825, 0.6618, 0.672], ["O", 0.6508, 0.8119, 0.9615], ["O", 0.1904, 0.4737, 0.8658], ["Ti", 0.8371, 0.8556, 0.8328], ["Ca", 0.1802, 0.5216, 0.936], ["O", 0.6357, 0.6727, 0.6768], ["Ti", 0.3593, 0.5526, 0.8827], ["O", 0.5067, 0.2989, 0.8924], ["O", 0.3359, 0.152, 0.9599], ["Ca", 0.8315, 0.8535, 0.934], ["O", 0.9407, 0.2886, 0.8314], ["Ca", 0.7416, 0.3525, 0.7518], ["Ti", 0.4993, 0.6548, 0.6516], ["O", 0.1569, 0.3394, 0.6311], ["O", 0.491, 0.9771, 0.6288], ["O", 0.3089, 0.3798, 0.7268], ["Ca", 0.4748, 0.3415, 0.9366], ["Ti", 0.2763, 0.8303, 0.894], ["Ca", 0.2218, 0.6342, 0.832], ["O", 0.835, 0.5239, 0.909], ["O", 0.656, 0.8234, 0.6275], ["O", 0.1578, 0.5128, 0.7889], ["O", 0.747, 0.8215, 0.796], ["Ti", 0.5122, 0.648, 0.9417], ["O", 0.6856, 0.508, 0.7961], ["Ca", 0.4815, 0.2769, 0.8012], ["O", 0.4916, 0.5798, 0.8585], ["Ti", 0.8362, 0.8494, 0.6503], ["Ti", 0.7233, 0.0261, 0.7086], ["O", 0.4666, 0.2373, 0.7486], ["O", 0.8948, 0.7242, 0.7595], ["O", 0.6053, 0.1879, 0.7851], ["Ca", 0.6546, 0.4895, 0.659], ["O", 0.0114, 0.0023, 0.9616], ["O", 0.7806, 0.9116, 0.8621], ["O", 0.4821, 0.9228, 0.7783], ["Ca", 0.6648, 0.5444, 0.8782], ["O", 0.318, 0.159, 0.6302], ["O", 0.7676, 0.1727, 0.8744], ["Ti", 0.3737, 0.2643, 0.7186], ["O", 0.8025, 0.4248, 0.8461], ["O", 0.4804, 0.0023, 0.8959], ["O", 0.3194, 0.9404, 0.6778], ["Ca", 0.4796, 0.1537, 0.6572], ["O", 0.3424, 0.5314, 0.6729], ["Ca", 0.9724, 0.4621, 0.8809], ["O", 0.3893, 0.86, 0.8388], ["O", 0.3636, 0.6675, 0.9611], ["Ti", 0.9901, 0.3633, 0.7955], ["O", 1.0, 0.0701, 0.9114], ["Ti", 0.4741, 0.9996, 0.8141], ["Ti", 0.0231, 0.5532, 0.7], ["Ca", 0.1713, 0.0122, 0.9297], ["O", 0.1371, 0.7089, 0.8705], ["O", 0.9732, 0.9865, 0.6282], ["O", 0.0515, 0.4011, 0.6828], ["O", 0.6801, 0.3687, 0.9603], ["Ti", 0.4559, 0.1309, 0.8779], ["O", 0.0423, 0.6799, 0.8138], ["Ca", 0.4689, 0.6213, 0.7162], ["O", 0.7905, 0.1257, 0.6264], ["O", 0.9938, 0.5109, 0.9611], ["O", 0.6348, 0.6812, 0.9132], ["O", 0.6659, 0.1109, 0.6764], ["Ca", 0.9685, 0.1416, 0.8686], ["O", 0.9814, 0.4686, 0.7335], ["Ca", 0.8157, 0.7958, 0.7164], ["O", 0.0784, 0.7375, 0.714], ["Ti", 0.8548, 0.5562, 0.8192], ["O", 0.3302, 0.656, 0.6281], ["O", 0.6701, 0.044, 0.8231], ["O", 0.2646, 0.0075, 0.8795], ["Ti", 0.746, 0.2175, 0.8414], ["O", 0.8807, 0.4445, 0.7887], ["Ca", 0.5773, 0.8967, 0.8702], ["O", 0.5085, 0.5272, 0.6282], ["Ca", 0.8425, 0.315, 0.6542], ["O", 0.3355, 0.0373, 0.8046], ["Ca", 0.0685, 0.3085, 0.7311], ["O", 0.1943, 0.8153, 0.9259], ["O", 0.8511, 0.6766, 0.961], ["Ca", 0.7297, 0.0083, 0.7776], ["O", 0.6659, 0.3279, 0.6312], ["Ti", 0.4926, 0.0672, 0.7562], ["O", 0.3757, 0.7223, 0.895], ["O", 0.2046, 0.8251, 0.6263], ["Ca", 0.1528, 0.1481, 0.656], ["Ca", 0.1536, 0.8939, 0.8377], ["O", 0.8442, 0.1468, 0.9597], ["O", 0.821, 0.6868, 0.6292], ["Ca", 0.0685, 0.6609, 0.766], ["Ti", 0.2135, 0.9242, 0.7081], ["O", 0.9372, 0.2241, 0.7712], ["O", 0.4898, 0.3206, 0.689], ["O", 0.3642, 0.4843, 0.9183], ["O", 0.647, 0.8623, 0.7264], ["Ti", 0.1772, 0.4897, 0.6528], ["O", 0.5224, 0.5213, 0.9644], ["O", 0.8968, 0.0991, 0.7187], ["O", 0.5409, 0.172, 0.8418], ["O", 0.0135, 0.9892, 0.8329], ["O", 0.1482, 0.3235, 0.9609], ["Ti", 0.3292, 0.8136, 0.6516], ["Ti", 0.729, 0.6666, 0.7749], ["Ti", 0.6553, 0.9874, 0.6488], ["O", 0.8258, 0.6852, 0.8411], ["O", 0.9503, 0.8427, 0.6762], ["O", 0.0094, 0.3247, 0.913], ["Ti", 0.9986, 0.1971, 0.9379], ["Ca", 0.0082, 0.6968, 0.6499], ["O", 0.7776, 0.9554, 0.6729], ["Ti", 0.8423, 0.5183, 0.9457], ["O", 0.2137, 0.0953, 0.7046]]}, "structure_after_r2scan": {"lattice_angstrom": [[9.567, 5.524, 0.0], [-9.567, 5.524, 0.0], [0.0, 0.0, 47.541]], "sites_fractional": [["Ga", 0.0015, 0.4979, 0.5909], ["Ga", 0.172, 0.8335, 0.589], ["Ga", 0.997, 0.998, 0.5891], ["Ga", 0.1635, 0.331, 0.591], ["Ga", 0.331, 0.6636, 0.5886], ["Ga", 0.331, 0.1655, 0.5921], ["Ga", 0.4985, 0.4985, 0.5899], ["Ga", 0.6637, 0.8293, 0.5881], ["Ga", 0.497, 0.9979, 0.5889], ["Ga", 0.665, 0.331, 0.5927], ["Ga", 0.8297, 0.6672, 0.5904], ["Ga", 0.8279, 0.1601, 0.5885], ["N", 0.1652, 0.6634, 0.5758], ["N", 0.3337, 0.0021, 0.5761], ["N", 0.1643, 0.1658, 0.5773], ["N", 0.3303, 0.496, 0.5766], ["N", 0.4975, 0.831, 0.5759], ["N", 0.4993, 0.332, 0.5777], ["N", 0.665, 0.6643, 0.5757], ["N", 0.8304, 0.9954, 0.5754], ["N", 0.6631, 0.1658, 0.5764], ["N", 0.8333, 0.4999, 0.5784], ["N", 0.0014, 0.8317, 0.5773], ["N", 0.9964, 0.329, 0.577], ["Ga", 0.1662, 0.6659, 0.5353], ["Ga", 0.3336, 0.001, 0.5355], ["Ga", 0.1671, 0.1671, 0.5361], ["Ga", 0.3329, 0.499, 0.5356], ["Ga", 0.4996, 0.8332, 0.5351], ["Ga", 0.5001, 0.3327, 0.5365], ["Ga", 0.6666, 0.666, 0.5352], ["Ga", 0.8332, 0.9996, 0.5349], ["Ga", 0.6659, 0.1672, 0.5357], ["Ga", 0.8331, 0.4996, 0.5366], ["Ga", 0.0001, 0.8328, 0.5358], ["Ga", 0.0001, 0.3331, 0.5358], ["N", 0.0, 0.5, 0.5221], ["N", 0.1667, 0.8333, 0.5221], ["N", 0.0, 0.0, 0.5221], ["N", 0.1667, 0.3333, 0.5221], ["N", 0.3333, 0.6667, 0.5221], ["N", 0.3333, 0.1667, 0.5221], ["N", 0.5, 0.5, 0.5221], ["N", 0.6667, 0.8333, 0.5221], ["N", 0.5, 0.0, 0.5221], ["N", 0.6667, 0.3333, 0.5221], ["N", 0.8333, 0.6667, 0.5221], ["N", 0.8333, 0.1667, 0.5221], ["Ga", 0.0, 0.5, 0.4809], ["Ga", 0.1667, 0.8333, 0.4809], ["Ga", 0.0, 0.0, 0.4809], ["Ga", 0.1667, 0.3333, 0.4809], ["Ga", 0.3333, 0.6667, 0.4809], ["Ga", 0.3333, 0.1667, 0.4809], ["Ga", 0.5, 0.5, 0.4809], ["Ga", 0.6667, 0.8333, 0.4809], ["Ga", 0.5, 0.0, 0.4809], ["Ga", 0.6667, 0.3333, 0.4809], ["Ga", 0.8333, 0.6667, 0.4809], ["Ga", 0.8333, 0.1667, 0.4809], ["N", 0.1667, 0.6667, 0.4675], ["N", 0.3333, 1.0, 0.4675], ["N", 0.1667, 0.1667, 0.4675], ["N", 0.3333, 0.5, 0.4675], ["N", 0.5, 0.8333, 0.4675], ["N", 0.5, 0.3333, 0.4675], ["N", 0.6667, 0.6667, 0.4675], ["N", 0.8333, 1.0, 0.4675], ["N", 0.6667, 0.1667, 0.4675], ["N", 0.8333, 0.5, 0.4675], ["N", 0.0, 0.8333, 0.4675], ["N", 1.0, 0.3333, 0.4675], ["Ga", 0.1667, 0.6667, 0.4263], ["Ga", 0.3333, 1.0, 0.4263], ["Ga", 0.1667, 0.1667, 0.4263], ["Ga", 0.3333, 0.5, 0.4263], ["Ga", 0.5, 0.8333, 0.4263], ["Ga", 0.5, 0.3333, 0.4263], ["Ga", 0.6667, 0.6667, 0.4263], ["Ga", 0.8333, 1.0, 0.4263], ["Ga", 0.6667, 0.1667, 0.4263], ["Ga", 0.8333, 0.5, 0.4263], ["Ga", 0.0, 0.8333, 0.4263], ["Ga", 1.0, 0.3333, 0.4263], ["N", 0.0, 0.5, 0.4128], ["N", 0.1667, 0.8333, 0.4128], ["N", 0.0, 0.0, 0.4128], ["N", 0.1667, 0.3333, 0.4128], ["N", 0.3333, 0.6667, 0.4128], ["N", 0.3333, 0.1667, 0.4128], ["N", 0.5, 0.5, 0.4128], ["N", 0.6667, 0.8333, 0.4128], ["N", 0.5, 0.0, 0.4128], ["N", 0.6667, 0.3333, 0.4128], ["N", 0.8333, 0.6667, 0.4128], ["N", 0.8333, 0.1667, 0.4128], ["Ga", 0.0, 0.5, 0.3717], ["Ga", 0.1667, 0.8333, 0.3717], ["Ga", 0.0, 0.0, 0.3717], ["Ga", 0.1667, 0.3333, 0.3717], ["Ga", 0.3333, 0.6667, 0.3717], ["Ga", 0.3333, 0.1667, 0.3717], ["Ga", 0.5, 0.5, 0.3717], ["Ga", 0.6667, 0.8333, 0.3717], ["Ga", 0.5, 0.0, 0.3717], ["Ga", 0.6667, 0.3333, 0.3717], ["Ga", 0.8333, 0.6667, 0.3717], ["Ga", 0.8333, 0.1667, 0.3717], ["N", 0.1667, 0.6667, 0.3582], ["N", 0.3333, 1.0, 0.3582], ["N", 0.1667, 0.1667, 0.3582], ["N", 0.3333, 0.5, 0.3582], ["N", 0.5, 0.8333, 0.3582], ["N", 0.5, 0.3333, 0.3582], ["N", 0.6667, 0.6667, 0.3582], ["N", 0.8333, 1.0, 0.3582], ["N", 0.6667, 0.1667, 0.3582], ["N", 0.8333, 0.5, 0.3582], ["N", 0.0, 0.8333, 0.3582], ["N", 1.0, 0.3333, 0.3582], ["H", 0.3333, 1.0, 0.3367], ["H", 0.1667, 0.1667, 0.3367], ["H", 0.3333, 0.5, 0.3367], ["H", 0.5, 0.8333, 0.3367], ["H", 0.6667, 0.6667, 0.3367], ["H", 0.6667, 0.1667, 0.3367], ["H", 0.8333, 0.5, 0.3367], ["H", 0.0, 0.8333, 0.3367], ["H", 1.0, 0.3333, 0.3367], ["Ga", 0.9998, 0.501, 0.9999], ["Ga", 0.1654, 0.8316, 0.0057], ["Ga", 0.0047, 0.0016, 0.9988], ["Ga", 0.168, 0.3348, 0.9991], ["Ga", 0.3414, 0.6681, 0.9994], ["Ga", 0.3329, 0.1699, 0.997], ["Ga", 0.5032, 0.5025, 0.0024], ["Ga", 0.6699, 0.8352, 0.9999], ["Ga", 0.5029, 0.0016, 0.0058], ["Ga", 0.6689, 0.3391, 0.9985], ["Ga", 0.8338, 0.6702, 0.0], ["Ga", 0.8394, 0.1655, 0.9973], ["N", 0.1718, 0.6673, 0.013], ["N", 0.3341, 0.0012, 0.0128], ["N", 0.1698, 0.1692, 0.0132], ["N", 0.334, 0.5002, 0.0141], ["N", 0.5033, 0.8363, 0.0143], ["N", 0.5007, 0.3317, 0.0132], ["N", 0.6701, 0.6702, 0.0148], ["N", 0.8368, 0.0008, 0.0133], ["N", 0.6711, 0.1702, 0.0115], ["N", 0.8346, 0.5026, 0.0138], ["N", 0.0014, 0.8332, 0.0145], ["N", 0.9997, 0.3348, 0.013], ["Ga", 0.1672, 0.6649, 0.0548], ["Ga", 0.3333, 0.0019, 0.0553], ["Ga", 0.167, 0.1674, 0.0538], ["Ga", 0.3325, 0.4989, 0.0546], ["Ga", 0.5007, 0.8321, 0.0552], ["Ga", 0.5001, 0.3328, 0.0541], ["Ga", 0.6675, 0.6674, 0.0549], ["Ga", 0.834, 0.0003, 0.0539], ["Ga", 0.6701, 0.1697, 0.0542], ["Ga", 0.8334, 0.5006, 0.0543], ["Ga", 0.9981, 0.8334, 0.0552], ["Ga", 0.0001, 0.333, 0.0539], ["N", 0.0, 0.5, 0.0681], ["N", 0.1667, 0.8333, 0.0681], ["N", 0.0, 0.0, 0.0681], ["N", 0.1667, 0.3333, 0.0681], ["N", 0.3333, 0.6667, 0.0681], ["N", 0.3333, 0.1667, 0.0681], ["N", 0.5, 0.5, 0.0681], ["N", 0.6667, 0.8333, 0.0681], ["N", 0.5, 0.0, 0.0681], ["N", 0.6667, 0.3333, 0.0681], ["N", 0.8333, 0.6667, 0.0681], ["N", 0.8333, 0.1667, 0.0681], ["Ga", 0.0, 0.5, 0.1093], ["Ga", 0.1667, 0.8333, 0.1093], ["Ga", 0.0, 0.0, 0.1093], ["Ga", 0.1667, 0.3333, 0.1093], ["Ga", 0.3333, 0.6667, 0.1093], ["Ga", 0.3333, 0.1667, 0.1093], ["Ga", 0.5, 0.5, 0.1093], ["Ga", 0.6667, 0.8333, 0.1093], ["Ga", 0.5, 0.0, 0.1093], ["Ga", 0.6667, 0.3333, 0.1093], ["Ga", 0.8333, 0.6667, 0.1093], ["Ga", 0.8333, 0.1667, 0.1093], ["N", 0.1667, 0.6667, 0.1227], ["N", 0.3333, 1.0, 0.1227], ["N", 0.1667, 0.1667, 0.1227], ["N", 0.3333, 0.5, 0.1227], ["N", 0.5, 0.8333, 0.1227], ["N", 0.5, 0.3333, 0.1227], ["N", 0.6667, 0.6667, 0.1227], ["N", 0.8333, 1.0, 0.1227], ["N", 0.6667, 0.1667, 0.1227], ["N", 0.8333, 0.5, 0.1227], ["N", 0.0, 0.8333, 0.1227], ["N", 1.0, 0.3333, 0.1227], ["Ga", 0.1667, 0.6667, 0.1639], ["Ga", 0.3333, 1.0, 0.1639], ["Ga", 0.1667, 0.1667, 0.1639], ["Ga", 0.3333, 0.5, 0.1639], ["Ga", 0.5, 0.8333, 0.1639], ["Ga", 0.5, 0.3333, 0.1639], ["Ga", 0.6667, 0.6667, 0.1639], ["Ga", 0.8333, 1.0, 0.1639], ["Ga", 0.6667, 0.1667, 0.1639], ["Ga", 0.8333, 0.5, 0.1639], ["Ga", 0.0, 0.8333, 0.1639], ["Ga", 1.0, 0.3333, 0.1639], ["N", 0.0, 0.5, 0.1774], ["N", 0.1667, 0.8333, 0.1774], ["N", 0.0, 0.0, 0.1774], ["N", 0.1667, 0.3333, 0.1774], ["N", 0.3333, 0.6667, 0.1774], ["N", 0.3333, 0.1667, 0.1774], ["N", 0.5, 0.5, 0.1774], ["N", 0.6667, 0.8333, 0.1774], ["N", 0.5, 0.0, 0.1774], ["N", 0.6667, 0.3333, 0.1774], ["N", 0.8333, 0.6667, 0.1774], ["N", 0.8333, 0.1667, 0.1774], ["Ga", 0.0, 0.5, 0.2185], ["Ga", 0.1667, 0.8333, 0.2185], ["Ga", 0.0, 0.0, 0.2185], ["Ga", 0.1667, 0.3333, 0.2185], ["Ga", 0.3333, 0.6667, 0.2185], ["Ga", 0.3333, 0.1667, 0.2185], ["Ga", 0.5, 0.5, 0.2185], ["Ga", 0.6667, 0.8333, 0.2185], ["Ga", 0.5, 0.0, 0.2185], ["Ga", 0.6667, 0.3333, 0.2185], ["Ga", 0.8333, 0.6667, 0.2185], ["Ga", 0.8333, 0.1667, 0.2185], ["N", 0.1667, 0.6667, 0.232], ["N", 0.3333, 1.0, 0.232], ["N", 0.1667, 0.1667, 0.232], ["N", 0.3333, 0.5, 0.232], ["N", 0.5, 0.8333, 0.232], ["N", 0.5, 0.3333, 0.232], ["N", 0.6667, 0.6667, 0.232], ["N", 0.8333, 1.0, 0.232], ["N", 0.6667, 0.1667, 0.232], ["N", 0.8333, 0.5, 0.232], ["N", 0.0, 0.8333, 0.232], ["N", 1.0, 0.3333, 0.232], ["H", 0.3333, 1.0, 0.2534], ["H", 0.1667, 0.1667, 0.2534], ["H", 0.3333, 0.5, 0.2534], ["H", 0.5, 0.8333, 0.2534], ["H", 0.6667, 0.6667, 0.2534], ["H", 0.6667, 0.1667, 0.2534], ["H", 0.8333, 0.5, 0.2534], ["H", 0.0, 0.8333, 0.2534], ["H", 1.0, 0.3333, 0.2534], ["O", 0.024, 0.4983, 0.6295], ["O", 0.4918, 0.8181, 0.6681], ["O", 0.6234, 0.6202, 0.7448], ["O", 0.2862, 0.9166, 0.7411], ["O", 0.8662, 0.5042, 0.6817], ["O", 0.6014, 0.0692, 0.7308], ["O", 0.1857, 0.6633, 0.6719], ["O", 0.6515, 0.8167, 0.9622], ["O", 0.1908, 0.4785, 0.8647], ["Ti", 0.8399, 0.8564, 0.8345], ["Ca", 0.1913, 0.5664, 0.9347], ["O", 0.635, 0.6692, 0.6774], ["Ti", 0.3573, 0.5635, 0.8827], ["O", 0.5099, 0.3081, 0.8906], ["O", 0.3434, 0.161, 0.9595], ["Ca", 0.8322, 0.8801, 0.934], ["O", 0.9397, 0.2757, 0.8281], ["Ca", 0.7801, 0.2988, 0.7461], ["Ti", 0.5012, 0.6544, 0.6516], ["O", 0.1591, 0.3391, 0.6305], ["O", 0.4887, 0.9749, 0.6282], ["O", 0.3103, 0.3741, 0.7271], ["Ca", 0.4882, 0.3466, 0.9358], ["Ti", 0.2775, 0.843, 0.8918], ["Ca", 0.2231, 0.6374, 0.8307], ["O", 0.8331, 0.533, 0.9089], ["O", 0.6566, 0.8236, 0.6275], ["O", 0.1627, 0.5071, 0.7894], ["O", 0.7465, 0.8213, 0.7985], ["Ti", 0.5152, 0.6495, 0.9424], ["O", 0.6872, 0.5173, 0.798], ["Ca", 0.5046, 0.2819, 0.7967], ["O", 0.5036, 0.6216, 0.8601], ["Ti", 0.8386, 0.8545, 0.6499], ["Ti", 0.7236, 0.0309, 0.7071], ["O", 0.4434, 0.2107, 0.749], ["O", 0.8942, 0.7279, 0.7604], ["O", 0.6157, 0.1738, 0.7814], ["Ca", 0.6557, 0.4871, 0.6589], ["O", 0.0182, 0.9814, 0.9621], ["O", 0.7883, 0.9122, 0.865], ["O", 0.477, 0.9071, 0.7799], ["Ca", 0.6702, 0.5661, 0.8786], ["O", 0.3175, 0.1575, 0.63], ["O", 0.7892, 0.1909, 0.8744], ["Ti", 0.3715, 0.2551, 0.7187], ["O", 0.8166, 0.428, 0.8434], ["O", 0.4852, 0.0117, 0.893], ["O", 0.3228, 0.9385, 0.6791], ["Ca", 0.4787, 0.1522, 0.6571], ["O", 0.3446, 0.5301, 0.6723], ["Ca", 0.9702, 0.4734, 0.8803], ["O", 0.3851, 0.8637, 0.8397], ["O", 0.3699, 0.6759, 0.962], ["Ti", 0.9905, 0.366, 0.7939], ["O", 0.0143, 0.1032, 0.9123], ["Ti", 0.4789, 0.9975, 0.8143], ["Ti", 0.0303, 0.5547, 0.6988], ["Ca", 0.1753, 0.0245, 0.9295], ["O", 0.1367, 0.7176, 0.8691], ["O", 0.9744, 0.9911, 0.6279], ["O", 0.0602, 0.4062, 0.6818], ["O", 0.6859, 0.3705, 0.9602], ["Ti", 0.4596, 0.1406, 0.8755], ["O", 0.049, 0.6855, 0.8115], ["Ca", 0.4646, 0.598, 0.7148], ["O", 0.7924, 0.1273, 0.6263], ["O", 0.0004, 0.5288, 0.9618], ["O", 0.6432, 0.6891, 0.9149], ["O", 0.6541, 0.1073, 0.6744], ["Ca", 0.9766, 0.1445, 0.8666], ["O", 0.0155, 0.4876, 0.7335], ["Ca", 0.8206, 0.7717, 0.7165], ["O", 0.0627, 0.738, 0.7106], ["Ti", 0.8609, 0.5605, 0.8172], ["O", 0.3328, 0.658, 0.628], ["O", 0.6688, 0.0368, 0.8252], ["O", 0.2679, 0.018, 0.8769], ["Ti", 0.7538, 0.219, 0.841], ["O", 0.8814, 0.4462, 0.7862], ["Ca", 0.5769, 0.8904, 0.8693], ["O", 0.5107, 0.5268, 0.6281], ["Ca", 0.8441, 0.3106, 0.6557], ["O", 0.3482, 0.0425, 0.8022], ["Ca", 0.0827, 0.3199, 0.7306], ["O", 0.2007, 0.8281, 0.9245], ["O", 0.8421, 0.6757, 0.9614], ["Ca", 0.7244, 0.9972, 0.7779], ["O", 0.6674, 0.3271, 0.6313], ["Ti", 0.4731, 0.0452, 0.757], ["O", 0.3658, 0.7273, 0.8957], ["O", 0.2029, 0.8252, 0.6269], ["Ca", 0.1538, 0.1489, 0.6555], ["Ca", 0.1577, 0.8997, 0.835], ["O", 0.8523, 0.1491, 0.9595], ["O", 0.8233, 0.6896, 0.6295], ["Ca", 0.0716, 0.675, 0.7637], ["Ti", 0.2098, 0.9191, 0.7085], ["O", 0.9268, 0.2281, 0.7678], ["O", 0.4913, 0.3181, 0.6897], ["O", 0.3672, 0.4993, 0.9182], ["O", 0.729, 0.9077, 0.7313], ["Ti", 0.1789, 0.491, 0.6514], ["O", 0.52, 0.5177, 0.9644], ["O", 0.8722, 0.1898, 0.7128], ["O", 0.5517, 0.1803, 0.84], ["O", 0.0148, 0.9939, 0.833], ["O", 0.1543, 0.3387, 0.961], ["Ti", 0.3316, 0.8157, 0.6516], ["Ti", 0.7279, 0.6716, 0.7758], ["Ti", 0.6539, 0.9883, 0.6479], ["O", 0.8372, 0.6902, 0.8418], ["O", 0.9531, 0.8512, 0.6757], ["O", 0.0151, 0.366, 0.9152], ["Ti", 0.0075, 0.2315, 0.9367], ["Ca", 0.0081, 0.6993, 0.6509], ["O", 0.7805, 0.9625, 0.6729], ["Ti", 0.8443, 0.5262, 0.9456], ["O", 0.2108, 0.0905, 0.7048]]}, "definitions": "The barrier for holes is the channel's valence edge less the insulator's, and that for electrons is the insulator's conduction edge less the channel's. By our own rule, the glass's valence edge passes over one filled level for every 20 anions, which in oxides usually puts it 0.2 to 0.7 eV under the highest, and with nitrogen can put it further. Its conduction edge passes over up to as many empty levels that are spread over fewer than ten atoms.", "run_times": ["r²SCAN and HSE06 on the channel's crystal (4 atoms): 11 s on 16 vCPUs (Intel Xeon).", "melt, quench and vibrations of the glass with PET-MAD, 6 runs (105 atoms): 1,193 to 3,010 s each on 4 vCPUs (AMD EPYC, Intel Xeon).", "r²SCAN relaxation of the glass in the DFT code, 6 runs (105 atoms): 126 to 550 s each on 16 vCPUs (AMD EPYC, Intel Xeon).", "levels of the glass in the DFT code, once with HSE06 and twice with dielectric-dependent PBE0, 6 runs (105 atoms): 254 to 736 s each on 16 vCPUs (AMD EPYC, Intel Xeon).", "melt and quench of the insulator on the channel with PET-MAD, 10 runs (287 atoms): 1,494 to 7,200 s each on 16 vCPUs (AMD EPYC).", "r²SCAN relaxation of the stack in the DFT code, 10 runs (377 atoms): 520 to 1,186 s each on 16 vCPUs (AMD EPYC, Intel Xeon)."]}